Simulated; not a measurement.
{"film": "amorphous In–Ga–Zn oxide (In:Ga:Zn = 4:2:3)", "defect": "an oxygen vacancy", "method": "Plane-wave PAW DFT in VASP 6.6.1, with the potentials In_d, Ga_d_GW, Zn, O and H, at 450 eV, in a periodic amorphous cell of about 72 metal atoms, made self-consistent at the one k-point (¼, ¼, ¼). Each run begins with a rough one in PBEsol, which in a charged cell gives a BRMIX warning, as it starts from neutral atoms. Every run is a single point at a structure that r²SCAN relaxed in our DFT code, in a cell that a learned potential had quenched. A defect's structure is a minimum from a search about one site. It needn't be the lowest there, nor its charge the stable one. The cell has one defect for about 100 O, and a uniform background cancels any charge. Its O are matched to the perfect film's by the least movement, which also names any vacant site, and a distance from the defect is from the nearest of that site and its H. The O K edge is the absorption of X-rays by one O's 1s electron, in the dipole approximation, as the mean of three polarisations. The cell is made self-consistent, without spin, with a whole 1s electron or half of one taken from that O and from the cell, in the meta-GGA r²SCAN or LAK. With that density held, the empty levels are found at four special k-points. A line's energy is its level, plus the cost in total energy of the whole hole in the same functional, plus one constant for each method, which puts crystalline ZnO's highest peak at 537.6 eV, the median of seven published spectra, which span 1.1 eV. Lines are Gaussians, 1 eV wide at half height, and there are no vibrations or excitations of a second electron. Everything is for 528 to 548 eV. The edge is where the cross-section first reaches 0.25 Mb, the mean energy is weighted by it, and a peak is a maximum that stands out by 3% of the highest. An initial-state shift is the depth of r²SCAN's 1s level with no hole, less the mean in the perfect cell. For that, the levels of the half of the atoms that lie furthest from the defect are aligned with the perfect cell's. The O is the hydroxyl's, or at a vacancy the one within 4 Å whose level the vacancy changes most, up or down. It's compared with the O at the same site of the perfect film. A film's spectrum would be the mean over all its O. In, Ga and Zn count as bonded to O within 2.65, 2.35 and 2.5 Å, and to H within 2.45, 2.2 and 2.25, and H to O within 1.3.", "film's_making": "The film is modelled by 6 cubic, periodic and stoichiometric cells of 168 atoms, with no surface and no hydrogen of their own. A learned potential cooled each from a melt, at 10 K/ps from 1,900 to 700 K, at no pressure. 2 more of this film's cells were dropped for beginning to crystallise. r²SCAN relaxed the cells to zero pressure, though a cube keeps a shear stress of about 1 GPa, and aged them: it put a vacancy (neutral, and +2) or a proton at each O, or a hydride beside each metal atom, relaxed, undid that and relaxed again, and kept any form that was over 0.04 eV lower with no O–O or metal–metal bond. A wider search can still find lower ones. A sputtered or ALD film isn't made so, and its structure may differ.", "known_errors": "At three sites in r²SCAN with a whole hole, a 3×3×3 mesh in place of the four k-points changed the cross-section by 1% on average, and moved the edge and peaks by at most 0.1 eV, though a faint peak can come or go. No larger cell was tried, and no second code has repeated a spectrum.", "lab_check": "Six measured peaks of crystalline β-Ga₂O₃, In₂O₃ and Mg(OH)₂ were compared with our nearest ones. On the scale that we had fixed beforehand, from the highest peaks of ZnO and MgO, r²SCAN's with a whole hole were 1.0 eV off on average, or 30% of the peaks' spacing, which misses our bar of 15%. That matched different peaks of MgO, so after seeing the spectra we set the scale here on ZnO alone. On it the miss is 0.5 eV (15%) with a whole hole in either functional, which is no fresh test. Half a hole does as well on the oxides, but gives no separate first peak in the hydroxide. The heights weren't checked, and we found no measured spectrum of a film like these or of a defect.", "series": "O K edges: oxygen vacancies in amorphous In–Ga–Zn oxide (In:Ga:Zn = 4:2:3)", "cell": {"name": "cell 1, site 121", "atoms_with_no_defect": "In32 Ga16 Zn24 O96", "side_Å": 12.83, "film's_density_g/cm³": 6.04}, "charge": "0", "metals_about_the_vacant_site_in_the_perfect_film": "In2Ga2", "atoms_within_4_Å_of_the_defect_or_described_below,_by_their_numbers_in_this_cell,_xyz_in_Å": "the vacant site: 0.00 0.00 0.00; Ga 46: -1.19 0.83 -0.49; Ga 37: 1.51 1.15 0.02; O 125: -0.53 0.19 -2.14; O 165: 1.69 -0.21 1.52; In 17: 0.10 -1.75 -1.64; In 12: 0.08 -1.51 1.98; O 160: -1.67 -0.40 2.18; O 117: -0.09 -2.86 0.31; O 115: -2.99 0.08 -0.59; O 100: 1.34 2.38 -1.48; O 134: -1.61 2.66 -0.41; O 132: 3.17 0.45 -0.72; O 133: 2.08 -2.31 -1.18; O 123: 1.87 2.44 1.38; Zn 69: 0.44 1.53 -3.11; O 73: -1.99 -2.40 -1.64; Zn 66: -0.71 3.26 1.45; In 29: -3.39 -1.05 1.21; In 15: 1.57 1.30 3.22; Ga 42: 3.20 -1.03 -1.84; O 157: -0.36 2.27 3.09; Zn 56: 3.35 -1.19 1.70", "about_this_form": ["In r²SCAN this form's highest filled level lies over the conduction edge or within 0.3 eV of it, so in a larger cell the band may take its electrons."], "O": "atom 117", "is": "the most changed O within 4 Å", "neighbours_(and_how_many_O_each_metal_has)": "Zn at 2.04 Å (4 O), In at 2.16 Å (5 O), In at 2.25 Å (5 O), In at 2.27 Å (6 O)", "from_the_defect_Å": 2.88, "in_the_perfect_film": "Zn at 2.01 Å (4 O), In at 2.12 Å (5 O), In at 2.21 Å (6 O), In at 2.33 Å (6 O)", "moved_from_there_Å": 0.11, "initial-state_shift_in_r²SCAN_eV": 0.18, "of_which_the_change_from_the_perfect_film_eV": 0.26, "absorption_in_the_perfect_film": {"cross-section_in_Mb_at_every_0.5_eV_from_528_eV": {"r²SCAN, whole hole": "0.00 0.00 0.00 0.00 0.01 0.03 0.09 0.21 0.39 0.67 1.02 1.14 0.95 0.73 0.65 0.69 0.79 0.88 0.75 0.60 0.56 0.57 0.56 0.54 0.53 0.50 0.47 0.45 0.42 0.36 0.31 0.32 0.33 0.29 0.29 0.31 0.30 0.29 0.29 0.33 0.39", "r²SCAN, half a hole": "0.00 0.00 0.00 0.01 0.02 0.06 0.14 0.25 0.41 0.68 1.02 1.16 0.98 0.82 0.76 0.81 1.01 1.07 0.90 0.74 0.73 0.73 0.73 0.73 0.68 0.60 0.58 0.58 0.50 0.42 0.41 0.42 0.36 0.35 0.37 0.35 0.32 0.31 0.33 0.37 0.43", "LAK, whole hole": "0.00 0.00 0.00 0.00 0.01 0.03 0.09 0.21 0.40 0.69 1.02 1.14 0.95 0.71 0.64 0.68 0.78 0.84 0.72 0.57 0.53 0.54 0.52 0.51 0.51 0.49 0.45 0.44 0.41 0.36 0.31 0.32 0.33 0.29 0.28 0.30 0.29 0.29 0.29 0.33 0.40"}, "peaks_in_eV_(and_Mb)": {"r²SCAN, whole hole": "533.4 (1.15), 536.4 (0.88)", "r²SCAN, half a hole": "533.4 (1.16), 536.3 (1.08)", "LAK, whole hole": "533.4 (1.15), 536.4 (0.84)"}, "edge_eV": {"r²SCAN, whole hole": 531.64, "r²SCAN, half a hole": 531.51, "LAK, whole hole": 531.62}, "mean_energy_eV": {"r²SCAN, whole hole": 538.11, "r²SCAN, half a hole": 538.24, "LAK, whole hole": 538.09}}, "absorption_with_the_defect": {"cross-section_in_Mb_at_every_0.5_eV_from_528_eV": {"r²SCAN, whole hole": "0.00 0.00 0.00 0.00 0.00 0.02 0.08 0.24 0.56 0.98 1.20 1.06 0.84 0.70 0.62 0.60 0.61 0.64 0.63 0.60 0.60 0.59 0.56 0.55 0.56 0.54 0.50 0.47 0.44 0.37 0.32 0.32 0.34 0.32 0.27 0.27 0.28 0.28 0.28 0.31 0.36", "r²SCAN, half a hole": "0.00 0.00 0.00 0.00 0.02 0.06 0.15 0.36 0.66 1.00 1.23 1.17 0.94 0.79 0.75 0.75 0.79 0.79 0.73 0.72 0.75 0.73 0.72 0.71 0.68 0.65 0.63 0.60 0.51 0.42 0.40 0.42 0.39 0.34 0.33 0.32 0.31 0.29 0.31 0.36 0.40", "LAK, whole hole": "0.00 0.00 0.00 0.00 0.00 0.02 0.08 0.25 0.58 1.01 1.20 1.05 0.83 0.69 0.59 0.57 0.59 0.61 0.60 0.57 0.58 0.56 0.52 0.52 0.53 0.52 0.49 0.46 0.44 0.37 0.32 0.32 0.34 0.31 0.27 0.27 0.28 0.28 0.28 0.31 0.36"}, "peaks_in_eV_(and_Mb)": {"r²SCAN, whole hole": "533.0 (1.20), 536.7 (0.64)", "r²SCAN, half a hole": "533.1 (1.25), 536.2 (0.80)", "LAK, whole hole": "533.0 (1.20), 536.7 (0.61)"}, "edge_eV": {"r²SCAN, whole hole": 531.51, "r²SCAN, half a hole": 531.27, "LAK, whole hole": 531.5}, "mean_energy_eV": {"r²SCAN, whole hole": 538.0, "r²SCAN, half a hole": 538.02, "LAK, whole hole": 537.99}}, "change_from_the_perfect_film_eV": {"edge": {"r²SCAN, whole hole": -0.12, "r²SCAN, half a hole": -0.24, "LAK, whole hole": -0.12}, "mean energy": {"r²SCAN, whole hole": -0.11, "r²SCAN, half a hole": -0.21, "LAK, whole hole": -0.1}}, "run_times": ["r²SCAN ground state, with core levels and field gradients, in VASP, 2 runs (167 to 168 atoms): 425 to 565 s each on 16 vCPUs (AMD EPYC, Intel Xeon).", "r²SCAN single point with a core hole, and its absorption at that density, in VASP, 2 runs (167 to 168 atoms): 1,634 to 2,472 s each on 16 vCPUs (AMD EPYC).", "r²SCAN single point with half a core hole, and its absorption at that density, in VASP, 2 runs (167 to 168 atoms): 2,160 to 2,237 s each on 16 vCPUs (AMD EPYC).", "LAK single point with a core hole, and its absorption at that density, in VASP, 2 runs (167 to 168 atoms): 2,075 to 3,271 s each on 16 vCPUs (AMD EPYC, Intel Xeon).", "LAK ground state, with core levels and field gradients, in VASP, 2 runs (167 to 168 atoms): 596 to 943 s each on 16 vCPUs (AMD EPYC, Intel Xeon)."]}